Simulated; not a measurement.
{"formula": "Ca2CrTaO6", "space_group": "P2_1/c", "property": "band gap", "method": {"name": "HSE06, without phonons or spin–orbit coupling, but for the values that name the coupling", "program": "dft", "known_error": "In our tests on 44 magnetic insulators of 3d metals, HSE06 missed the measured gap, mostly an edge of absorption, by 0.7 eV on average, and was usually too wide."}, "notes": ["Excitations within a partly filled d shell can absorb light far below this gap.", "That is with the moments along c, and is only an estimate, since a magnet's band edges may be other states in the two methods.", "Coordinates of k are in the reciprocal axes of the conventional cell.", "The remaining notes are on the crystal's structure and ground state.", "r²SCAN+U can choose the wrong magnetic order, or give one to a crystal that really has none."], "caution": "The crystal's structure or ground state is in some doubt; see the notes after the results.", "values": {"band_gap_eV": 4.18, "gap_type": "indirect", "valence_top_at": "zone-boundary point k = (0.5, 0.5, 0)", "conduction_bottom_at": "Γ", "least_direct_gap_eV": 4.27, "least_direct_gap_at": "zone-boundary point k = (0.5, 0.5, −0.5)", "band_gap_with_spin_orbit_eV": 4.15, "sizes_of_the_largest_moments_within_atomic_spheres_μB": {"Cr": 2.44}}, "structure": {"cell": {"a": 5.406, "b": 5.517, "c": 9.393, "beta": 124.93}, "sites": [["Ca", "4e", 0.2383, 0.0454, 0.7486], ["Cr", "2a", 0, 0, 0], ["Ta", "2d", 0.5, 0, 0.5], ["O", "4e", 0.1639, 0.2067, 0.4574], ["O", "4e", 0.2495, 0.7088, 0.455], ["O", "4e", 0.3343, 0.0235, 0.2503]], "relaxed_in": "r²SCAN+U (U = 1 eV on Cr)", "starting_structure": "a calculated one from the Materials Project"}, "ground_state": {"method": "r²SCAN+U", "program": "dft", "energy_above_hull_meV_per_atom": 0, "band_gap_eV": 2.83, "band_gap_with_spin_orbit_eV": 2.81, "magnetic_order": "antiferromagnetic"}, "notes_on_the_results": {"notes": ["The gap with spin–orbit coupling is HSE06's, less the 0.03 eV that the coupling takes from the gap in r²SCAN+U on this structure.", "The remaining notes are on the crystal's structure and ground state.", "Learned potentials relaxed some other structures of this formula and put them higher, and DFT didn't calculate them, so one may still be lower."]}, "run_times": {"this_property": ["HSE06 single point with band energies (20 atoms, 36 k-points, bands at 8 k-points, spin-polarised): 73 s on 16 vCPUs (AMD EPYC)."]}}